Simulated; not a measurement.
{"formula": "Hf2Zr4Sn3C3", "space_group": "C2/c", "property": "relaxed structure and formation energy", "method": {"name": "r²SCAN", "program": "dft", "known_error": "On alloys and other crystals with few anions or none in our tests, it missed measured formation enthalpies by 0.05 eV per atom and volumes by 1.5% on average. Its competing phases and elements may have used any of our builds. Put on one zero, their energies agreed within 0.13 meV per atom in nine of ten, but about one magnetic run in fifty ended in another state."}, "notes": ["A learned potential took the relaxation's first steps, and DFT finished it. No distortion of lower symmetry was looked for, except any that an order of spins or orbitals brings, so the crystal may be unstable against one.", "The values with spin–orbit coupling rest on a further run, with no atom moved. All the others leave it out.", "The hull is built from a list of measured and predicted phases of these elements, in the same method. Most of those were relaxed by a learned potential and then loosely by DFT, which in a few left the potential's cell as it was.", "In our tests the cohesive energies of 22 transition metals missed by 0.4 eV per atom on average, and a compound carries its elements' errors in proportion.", "The states at the Fermi level are averaged over about 0.1 eV.", "A label such as Zr1 counts that element's sites, in the structure's order.", "Our list of phases has no other structure of this formula, so none was compared.", "r²SCAN puts grey tin, the reference for Sn, about 0.1 eV per atom too far below white tin, the metal (against the real difference in Mehl et al., arXiv:2010.07168). So a metal's formation energy can be about 0.1 eV too high for each Sn atom, as our fit to measured intermetallics also finds, with a wide scatter. That changes its energy above the hull only where elemental Sn is a competing phase."], "structure": {"cell": {"a": 10.085, "b": 5.823, "c": 14.954, "beta": 102.99}, "sites": [["Hf", "8f", 0.0562, 0.0839, 0.9168], ["Zr", "8f", 0.112, 0.4178, 0.086], ["Zr", "8f", 0.2207, 0.416, 0.414], ["Sn", "4e", 0, 0.5911, 0.25], ["Sn", "8f", 0.1629, 0.0795, 0.2497], ["C", "4c", 0.25, 0.25, 0], ["C", "8f", 0.0821, 0.2465, 0.5]], "relaxed_in": "r²SCAN", "before_relaxation": {"source": "a calculated one from the Open Quantum Materials Database", "space_group": "C2/c", "cell": {"a": 10.103, "b": 5.833, "c": 15.034, "beta": 102.95}, "sites": [["Hf", "8f", 0.0563, 0.0839, 0.917], ["Zr", "8f", 0.112, 0.418, 0.0859], ["Zr", "8f", 0.2207, 0.4161, 0.4141], ["Sn", "4e", 0, 0.5901, 0.25], ["Sn", "8f", 0.1632, 0.08, 0.2496], ["C", "4c", 0.25, 0.25, 0], ["C", "8f", 0.082, 0.2459, 0.5]]}}, "values": {"formation_energy_eV_per_atom": -0.865, "energy_above_hull_meV_per_atom": 5, "cohesive_energy_eV_per_atom": 6.54, "band_gap_eV": 0.0, "states_at_fermi_level_per_eV_per_atom": 0.37, "unenhanced_sommerfeld_coefficient_mJ_per_K2_per_mol_of_atoms": 0.87, "density_g_per_cm3": 8.65, "volume_Å3_per_atom": 17.83, "magnetic_order": "none", "formation_energy_with_spin_orbit_eV_per_atom": -0.866, "band_gap_with_spin_orbit_eV": 0.0, "states_at_fermi_level_with_spin_orbit_per_eV_per_atom": 0.37, "dimensions_of_bonding": 3, "is_polar": false, "nearest_neighbours_Å": {"Hf–C": 2.27, "Zr–C": 2.31, "Hf–Sn": 3.08}, "neighbours": {"Hf": "3 C (2 at 2.27 and 1 at 2.28 Å), 3 Sn at 3.08 Å, 1 Hf at 3.12 Å and 8 Zr (2 at 3.14, 4 at 3.36 and 2 at 3.37 Å)", "Zr1 and Zr2": "3 C at 2.31 to 2.32 Å, 3 Sn at 3.09 Å, 4 Hf at 3.14 to 3.37 Å and 5 Zr at 3.16 to 3.37 Å", "Sn1 and Sn2": "2 Hf at 3.08 Å, 4 Zr at 3.09 Å and 6 Sn at 3.29 to 3.40 Å [anticuboctahedron]", "C1": "2 Hf at 2.28 Å and 4 Zr at 2.31 Å [CHf₂Zr₄ octahedron, angles 86 to 94°]", "C2": "2 Hf at 2.27 Å and 4 Zr (2 at 2.31 and 2 at 2.32 Å) [CHf₂Zr₄ octahedron, angles 86 to 95°]"}, "lowest_mixture_of_other_formulas": [{"formula": "Zr2SnC", "space_group": "P6_3/mmc", "share_of_atoms": 0.556, "formation_energy_eV_per_atom": -0.879, "structure_is_from": "the Materials Project"}, {"formula": "Hf3SnC2", "space_group": "P6_3/mmc", "share_of_atoms": 0.333, "formation_energy_eV_per_atom": -0.948, "structure_is_by_analogy": true}, {"formula": "Zr5Sn4", "space_group": "P6_3/mcm", "share_of_atoms": 0.083, "formation_energy_eV_per_atom": -0.65, "structure_is_from": "the Materials Project"}, {"formula": "ZrSn2", "space_group": "Fddd", "share_of_atoms": 0.028, "formation_energy_eV_per_atom": -0.434, "structure_is_from": "the Materials Project"}], "energy_above_that_mixture_meV_per_atom": 5}, "notes_on_the_results": {"notes": ["Through its 3 C, Hf shares edges with 1 Hf and 2 Zr, and corners with 1 Hf (Hf–C–Hf 180°) and 8 Zr. Through its 3 C, each Zr shares edges with 1 Hf and 2 Zr, and corners with 4 Hf and 5 Zr (Zr–C–Zr 93 to 180°). That count leaves out Sn.", "The formation energy is relative to hcp Hf, ω-Zr (lower in r²SCAN than its usual form), grey Sn and graphite.", "The relaxed crystal is itself among the listed phases, one from OQMD.", "No lower state came from starting with parallel spins."]}, "run_times": {"relaxation_and_ground_state": ["The learned potential PET-MAD, first guess at the structure, which DFT may not use (24 atoms): 23 s on 4 vCPUs (AMD EPYC).", "r²SCAN single point (24 atoms, 24 k-points, spin-polarised): 66 s on 4 vCPUs (Intel Xeon).", "r²SCAN single point, 4 runs (24 atoms): from 10 s (72 k-points, light settings) to 41 s (225 k-points) on 16 vCPUs, summing to 1.8 min.", "r²SCAN relaxation, 2 runs (24 atoms): 53 s (98 k-points, 5 steps) and 65 s (225 k-points, 4 steps) on 16 vCPUs (Intel Xeon).", "r²SCAN single point with band energies (24 atoms, 120 k-points, bands at 164 k-points): 40 s on 16 vCPUs (AMD EPYC).", "r²SCAN single point with density of states (24 atoms, 50 k-points, 400-point k-mesh for the density of states): 39 s on 16 vCPUs (Intel Xeon).", "r²SCAN+SOC single point with density of states (24 atoms, 50 k-points, 400-point k-mesh for the density of states): 71 s on 16 vCPUs (AMD EPYC).", "Together these used 1.8 vCPU-hours."]}}